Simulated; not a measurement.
{"formula": "C14H10Cu2N6O", "space_group": "Pc", "property": "relaxed structure and formation energy", "method": {"name": "r²SCAN+rVV10", "program": "dft", "known_error": "On molecular and organic crystals with hydrogen in our tests, none with a Hubbard U, it put 14 formation energies 0.1 eV per atom below their measured enthalpies, and made volumes 5% too small, on average. Its competing phases and elements may have used any of our builds. Put on one zero, their energies agreed within 0.13 meV per atom in nine of ten, but about one magnetic run in fifty ended in another state."}, "notes": ["The hull is built from a list of measured and predicted phases of these elements, in the same method. Most of those were relaxed by a learned potential and then loosely by DFT, which in a few left the potential's cell as it was.", "In our tests the cohesive energies of 22 transition metals missed by 0.4 eV per atom on average, and a compound carries its elements' errors in proportion.", "The formation energy leaves out zero-point energy, which matters with so much hydrogen, and in our tests those of compounds rich in N–H bonds lay 0.06 to 0.19 eV per atom below their measured enthalpies.", "An organic compound can lie far above the hull and still keep, since its bonds change only over high barriers.", "The groups are judged by their atoms' distances, and leave out bonds to metals.", "A label such as Cu1 counts that element's sites, in the structure's order.", "The formation energy is relative to fcc Cu, graphite, O₂ molecules, N₂ molecules and H₂ molecules.", "Our list of phases has no other structure of this formula, so none was compared.", "r²SCAN binds monovalent Cu in oxides too weakly against divalent Cu and the metal, by about 0.1 eV for each Cu atom in our test against measurement. So it makes Cu₂O unstable against CuO and Cu, though the real one is stable.", "r²SCAN+rVV10 puts Cu's and Ag's filled d levels too high, so such a compound's gap is typically 0.6 to 1.1 eV too narrow, and can close."], "caution": "Some of these results are doubtful; see the notes after them.", "structure": {"cell": {"a": 6.581, "b": 8.496, "c": 14.113, "beta": 105.77}, "sites": [["Cu", "2a", 0, 0.1659, 0], ["Cu", "2a", 0.3642, 0.3301, 0.4825], ["C", "2a", 0.237, 0.1415, 0.5016], ["C", "2a", 0.2464, 0.4703, 0.9854], ["C", "2a", 0.4755, 0.3532, 0.7866], ["C", "2a", 0.5464, 0.3605, 0.703], ["C", "2a", 0.5992, 0.1644, 0.1936], ["C", "2a", 0.5929, 0.2706, 0.8678], ["C", "2a", 0.6302, 0.2746, 0.3586], ["C", "2a", 0.6805, 0.1412, 0.1141], ["C", "2a", 0.7201, 0.2466, 0.275], ["C", "2a", 0.7309, 0.2793, 0.7012], ["C", "2a", 0.8085, 0.2691, 0.6146], ["C", "2a", 0.8397, 0.2007, 0.7871], ["C", "2a", 0.9162, 0.3054, 0.2723], ["C", "2a", 0.9817, 0.2815, 0.1882], ["O", "2a", 0.4382, 0.2911, 0.3455], ["N", "2a", 0.1434, 0.026, 0.5057], ["N", "2a", 0.1661, 0.3506, 0.994], ["N", "2a", 0.6855, 0.3, 0.5281], ["N", "2a", 0.7675, 0.2814, 0.4498], ["N", "2a", 0.7745, 0.1974, 0.869], ["N", "2a", 0.8681, 0.1998, 0.1101], ["H", "2a", 0.1309, 0.3282, 0.1822], ["H", "2a", 0.3343, 0.4146, 0.7911], ["H", "2a", 0.4621, 0.4299, 0.6401], ["H", "2a", 0.445, 0.1183, 0.1922], ["H", "2a", 0.5427, 0.2662, 0.9348], ["H", "2a", 0.5927, 0.0737, 0.0509], ["H", "2a", 0.9215, 0.2469, 0.4621], ["H", "2a", 0.9688, 0.2266, 0.6228], ["H", "2a", 0.9859, 0.1382, 0.7907], ["H", "2a", 1.0152, 0.3721, 0.333]], "relaxed_in": "r²SCAN+rVV10", "before_relaxation": {"source": "a measured one from the Crystallography Open Database", "space_group": "Pc", "cell": {"a": 6.504, "b": 9.059, "c": 14.156, "beta": 103.28}, "sites": [["Cu", "2a", 0, 0.1715, 0], ["Cu", "2a", 0.3013, 0.3256, 0.4883], ["C", "2a", 0.1915, 0.1388, 0.5019], ["C", "2a", 0.2021, 0.4829, 0.9929], ["C", "2a", 0.4559, 0.3598, 0.799], ["C", "2a", 0.5107, 0.352, 0.7108], ["C", "2a", 0.5737, 0.1626, 0.1993], ["C", "2a", 0.5831, 0.2899, 0.8767], ["C", "2a", 0.5862, 0.2635, 0.3632], ["C", "2a", 0.6625, 0.1465, 0.1197], ["C", "2a", 0.6852, 0.2419, 0.2774], ["C", "2a", 0.6905, 0.2754, 0.7042], ["C", "2a", 0.7618, 0.2588, 0.6131], ["C", "2a", 0.8083, 0.213, 0.7876], ["C", "2a", 0.8734, 0.3033, 0.2732], ["C", "2a", 0.9476, 0.2808, 0.1894], ["O", "2a", 0.3982, 0.2836, 0.35], ["N", "2a", 0.1274, 0.0253, 0.502], ["N", "2a", 0.1481, 0.3651, 0.9993], ["N", "2a", 0.6369, 0.2839, 0.5308], ["N", "2a", 0.7193, 0.2627, 0.4508], ["N", "2a", 0.7592, 0.2205, 0.8735], ["N", "2a", 0.8467, 0.2046, 0.1132], ["H", "2a", 0.0771, 0.3222, 0.1871], ["H", "2a", 0.336, 0.411, 0.8057], ["H", "2a", 0.4278, 0.3976, 0.6564], ["H", "2a", 0.4431, 0.1213, 0.1999], ["H", "2a", 0.5425, 0.2916, 0.9355], ["H", "2a", 0.5884, 0.0914, 0.0674], ["H", "2a", 0.8526, 0.2494, 0.4567], ["H", "2a", 0.9, 0.2295, 0.6155], ["H", "2a", 0.9303, 0.1622, 0.7837], ["H", "2a", 0.9503, 0.3587, 0.3247]]}}, "values": {"formation_energy_eV_per_atom": 0.038, "energy_above_hull_meV_per_atom": 274, "cohesive_energy_eV_per_atom": 5.15, "band_gap_eV": 1.1, "gap_is_direct": true, "least_direct_gap_eV": 1.1, "density_g_per_cm3": 1.77, "volume_Å3_per_atom": 11.51, "magnetic_order": "none", "covalent_groups_of_non_metals_per_formula_unit": {"CN": 2, "C12H10N4O": 1}, "dimensions_of_bonding": 3, "is_polar": true, "nearest_neighbours_Å": {"N–H": 1.02, "C–H": 1.08, "C–N": 1.17, "C–O": 1.23, "C–C": 1.38, "Cu–C": 1.86, "Cu–N": 1.87}, "neighbours": {"Cu1": "4 N at 1.87 to 2.05 Å [CuN₄ tetrahedron, angles 98 to 115°]", "Cu2": "2 C at 1.86 and 1.87 Å, 1 N at 2.05 Å and 1 O at 2.14 Å [CuC₂NO, with angles of 78 to 125°]", "C1 and C2": "1 N at 1.17 Å and 1 Cu at 1.86 to 1.87 Å (N–C–Cu 174°)", "C3, C4, C5 and C13": "1 H at 1.08 Å and 2 C at 1.38 to 1.40 Å (C–C–C 119°)", "C6, C8, C11, C12 and C14": "1 H at 1.08 to 1.09 Å, 1 N at 1.30 to 1.35 Å and 1 C at 1.38 to 1.45 Å (N–C–C 121 to 123°)", "C7": "1 O at 1.23 Å, 1 N at 1.36 Å and 1 C at 1.47 Å", "C9 and C10": "3 C at 1.39 to 1.47 Å", "O": "1 C at 1.23 Å and 1 Cu at 2.14 Å (C–O–Cu 111°)", "N1 and N2": "1 C at 1.17 Å and 1 Cu at 1.87 to 1.93 Å (C–N–Cu 173 to 174°)", "N3": "1 C at 1.30 Å, 1 N at 1.36 Å (C–N–N 117°) and 1 Cu at 2.05 Å", "N4": "1 H at 1.02 Å, 1 C at 1.36 Å and 1 N at 1.36 Å (C–N–N 118°)", "N5 and N6": "2 C at 1.34 to 1.35 Å (118° apart) and 1 Cu at 2.00 to 2.05 Å", "H1, H2, H3, H4, H5, H6, H8, H9 and H10": "1 C at 1.08 to 1.09 Å", "H7": "1 N at 1.02 Å, facing 1 N at 2.35 Å (N–H···N 142°)"}, "lowest_mixture_of_other_formulas": [{"formula": "C", "share_of_atoms": 0.348}, {"formula": "C3H6N6", "space_group": "P2_1/c", "share_of_atoms": 0.303, "formation_energy_eV_per_atom": -0.23}, {"formula": "NH4CH2O2N", "space_group": "Ibam", "share_of_atoms": 0.167, "formation_energy_eV_per_atom": -0.731, "structure_is_from": "the Materials Project"}, {"formula": "NH3", "space_group": "P2_13", "share_of_atoms": 0.121, "formation_energy_eV_per_atom": -0.365, "structure_is_from": "the Materials Project"}, {"formula": "Cu", "share_of_atoms": 0.061}], "energy_above_that_mixture_meV_per_atom": 274}, "measured": ["Measured at an unlisted temperature: a = 6.504 Å, b = 9.059 Å, c = 14.156 Å and β = 103.28° (Inorganic Chemistry, 2009; COD 4301433). The relaxed volume is 6.5% smaller. In the measured cell, the relaxed fractional coordinates put every atom but H within 0.24 Å of its measured place, and every H within 0.35 Å. A measured place of H is often rough, above all where it was found with X-rays, which hardly see H and put it too near the atom that it is bonded to. One C atom's nearest N in the measured crystal lies at 1.11 Å, and in the relaxed one those two lie 1.17 Å apart. One C atom's nearest O in the measured crystal lies at 1.21 Å, and in the relaxed one those two lie 1.23 Å apart. Either the calculation or the measurement may be at fault, since published coordinates are often much less sure than the cell."], "notes_on_the_results": {"notes": ["DFT reaches this structure both by itself and after a learned potential has taken the relaxation's first steps. No distortion of lower symmetry was looked for, except any that an order of spins or orbitals brings, so the crystal may be unstable against one.", "The crystal's relaxation moved far from the starting structure.", "Its volume ends 6% smaller and its cell's b ends 6% shorter than in the measured structure from which it began.", "No moments survive from a start with parallel spins.", "The band gap is direct, at the zone-boundary point k = (0, 0.5, 0). The conduction bands are as low at Γ, to within 0.01 eV. Here k is in the reciprocal axes of the conventional cell."]}, "run_times": {"relaxation_and_ground_state": ["The learned potential PET-MAD, first guess at the structure, which DFT may not use (66 atoms): 45 s on 4 vCPUs (AMD EPYC).", "r²SCAN+rVV10 single point, 3 runs (66 atoms): from 30 s (16 k-points, spin-polarised) to 37 s (60 k-points) on 16 vCPUs (AMD EPYC), summing to 99 s.", "r²SCAN+rVV10 relaxation, 3 runs (66 atoms): from 9 s (12 k-points, 2 steps) to 1.7 min (30 k-points, 14 steps) on 16 vCPUs (AMD EPYC), summing to 2.9 min.", "r²SCAN+rVV10 single point with band energies, 2 runs (66 atoms, 16 k-points): 42 s (bands at 40 k-points) and 57 s (bands at 63 k-points) on 16 vCPUs (AMD EPYC).", "Together these used 1.7 vCPU-hours."]}}